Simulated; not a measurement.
{"material": "Bi on Cd₂SeTe(110)", "family": "semiconductors under one contact", "design": {"semiconductor": "Cd2SeTe", "face": "(110)", "contact": "Bi"}, "name": "Bi on Cd₂SeTe(110)", "semiconductor": "Cd2SeTe", "semiconductor_face": "(110)", "contact": "Bi", "contact_structure": "arsenic type", "contact_space_group": "R-3m", "spin": "none, so any magnetic order is left out", "terminating_element": null, "segregated_element": null, "method": "Periodic cells of alternating semiconductor and contact, each with two interfaces and its own orientation of the contact, which takes the strain. The learned potential PET-MAD chose each cell's endings and arrangement. Our DFT code then relaxed all but the semiconductor's middle in r²SCAN (PAW, 480 eV). A barrier joins r²SCAN's Fermi level to the bulk's HSE06 band edges through the electrostatic potential in that middle, with spin–orbit coupling in the valence edge. It and the interface energy are means of the cell's two interfaces. The interface energy is against the bulk semiconductor and the strained contact, whose strain energy is the learned potential's, at the chemical potentials given, which are in the middle of any range that is left free, and against the pure element for any added atoms. That with no reservoir has each cell at the potentials that favour it least, of those that the two crystals allow with the difference between the two mixed elements held as given. A relaxation has settled once its forces are under 0.12 eV/Å and the next step promises under 0.03 eV, or once they are under 0.35 eV/Å and two steps have gained under 0.03 eV.", "check_against_measurements": {"summary": "The calculated electron barriers were compared with 84 published values, for cleanly laid metals and a few silicides on 16 semiconductors, and their difference between two semiconductors under one contact was 0.42 eV off (root mean square), or 0.38 eV without two partly finished cases. Diamond, SiC, GaN and ZnO were then set aside, as their barriers had been 0.6 to 1.2 eV off in separate checks of changing the contact, and on the other eleven it was 0.30 eV off, against 0.58 eV for predicting none, with barriers that were 0.16 eV too low on average, and nearly 0.4 eV on ZnS, ZnTe and CdTe. The difference between two contacts on one III–V crystal was worse than predicting none, and so was that between two nitrides or other such compounds on Si or Ge. On Ge, counting a later comparison, six of the seven contacts that were calculated under 0.35 eV measure 0.49 to 0.60. The ordered alloys, InAs, GaSb, AlSb, AlP, BP, BAs, BeTe, CdSe, the polar faces of CdS, compound contacts on any of these but Si and Ge, hole barriers, interface energies and the effect of changing the face are unchecked.", "properties": {"electron barrier": {"bar": "missed, with an error in a change of 0.42 eV, against a bar of 0.40 and 1.50 for predicting no change, once two partly finished cases are counted", "least_change_taken_as_resolved": "0.45 eV"}}, "failed": {"a barrier's change between two contacts on one III–V crystal": "an error in a change of 0.22 eV, against a bar of 0.40 and 0.17 for predicting no change", "a barrier's change between two nitrides or other such compounds on Si or Ge": "an error in a change of 0.36 eV, against a bar of 0.40 and 0.26 for predicting no change"}}, "notes": ["every interface is clean and at 0 K; the search lets the outer 3 to 4 Å of each crystal mix, which for a reactive metal can take up most or all of the contact, as that may be only 11 Å thick", "the search is short and can miss the lowest arrangement, and the barriers have no image lowering or band bending", "the k-mesh is shifted to leave out the zone's centre, so states at a band's very edge aren't sampled; a negative barrier means that the Fermi level lies in the band, and its size is rough", "VASP supplied the band edges' small steps from the k-mesh to the true extrema, and the spin–orbit shift", "the two mixed elements' chemical potentials differ as the energies of formation of CdSe and CdTe do, or as nearly as the contact allows", "Cd₂SeTe is an ordered crystal, which stands for the alloy with equal parts", "a parent compound's calculated gap is 0.2 to 0.4 eV too narrow, so this crystal's is probably narrower than the real alloy's"], "caution": "Some of these results are doubtful; see the notes after them.", "electron_barrier_eV": -0.03, "hole_barrier_eV": 1.13, "hse06_band_gap_eV": 1.1, "interface_energy_J_per_m2": 0.43, "interface_energy_with_no_reservoir_J_per_m2": 0.43, "values_are": "means over the cells", "cells_without_a_result": 0, "barrier_standard_error_eV": 0.1, "barrier_standard_error_is": "from the 0.14 eV by which such a contact's cells usually scatter", "chemical_potentials_against_the_elements_eV": {"Cd": -0.55, "Se": -0.95, "Te": -0.55, "Bi": 0.0}, "cells": [{"contact_face": "(01-12)", "contact_strains_percent": [3.2, -6.8], "area_angstrom2": 85.4, "formula": "Bi40Cd39Se18Te21", "electron_barrier_eV": -0.13, "hole_barrier_eV": 1.22, "interface_energy_J_per_m2": 0.41, "k_mesh": [4, 2, 1], "largest_force_eV_per_angstrom": 0.057, "relaxation_settled": true, "thickest_mixed_layer_angstrom": 0.0, "contact_atoms": 40, "contact_atoms_over_3.6_angstrom_from_the_semiconductors": 32, "structure_from_the_learned_potential": {"lattice_angstrom": [[0.0, 6.324, 0.0], [-13.502, 0.0, 0.0], [6.796, 0.064, 46.494]], "species": ["Bi", "Bi", "Bi", "Bi", "Bi", "Bi", "Bi", "Bi", "Te", "Te", "Te", "Cd", "Cd", "Cd", "Cd", "Cd", "Cd", "Se", "Se", "Se", "Te", "Te", "Te", "Cd", "Cd", "Cd", "Se", "Cd", "Se", "Cd", "Se", "Cd", "Cd", "Te", "Cd", "Te", "Cd", "Te", "Se", "Cd", "Se", "Cd", "Se", "Cd", "Cd", "Te", "Cd", "Te", "Cd", "Te", "Se", "Cd", "Se", "Cd", "Se", "Cd", "Cd", "Te", "Cd", "Te", "Cd", "Te", "Se", "Cd", "Se", "Cd", "Se", "Cd", "Cd", "Cd", "Cd", "Te", "Te", "Te", "Se", "Se", "Se", "Cd", "Cd", "Cd", "Cd", "Cd", "Cd", "Te", "Te", "Te", "Bi", "Bi", "Bi", "Bi", "Bi", "Bi", "Bi", "Bi", "Bi", "Bi", "Bi", "Bi", "Bi", "Bi", "Bi", "Bi", "Bi", "Bi", "Bi", "Bi", "Bi", "Bi", "Bi", "Bi", "Bi", "Bi", "Bi", "Bi", "Bi", "Bi", "Bi", "Bi"], "cartesian_positions_angstrom": [[-2.591, 1.985, -16.711], [-9.467, 2.002, -16.815], [-6.043, -1.212, -16.83], [-12.779, -1.144, -16.191], [-13.056, 1.994, -16.819], [-2.986, -1.216, -16.834], [-6.435, 1.985, -16.728], [-9.736, -1.142, -16.184], [-11.253, 1.865, -13.59], [-6.833, 1.558, -13.633], [-2.166, 1.554, -13.634], [-9.24, -0.113, -13.427], [-4.5, 0.276, -12.894], [-13.256, -0.122, -13.434], [-11.254, 3.255, -11.205], [-6.84, 3.296, -11.357], [-2.171, 3.3, -11.36], [-4.504, 4.663, -11.169], [-13.482, 4.788, -11.196], [-9.028, 4.788, -11.192], [-11.251, 1.589, -8.958], [-6.732, 1.598, -9.081], [-2.267, 1.599, -9.083], [-8.988, 6.25, -8.935], [-13.511, 6.25, -8.938], [-4.497, 6.204, -8.923], [-8.988, 4.732, -6.742], [-11.256, 3.29, -6.721], [-4.504, 4.714, -6.733], [-6.754, 3.231, -6.77], [-0.022, 4.734, -6.742], [-2.253, 3.231, -6.771], [-9.002, 6.213, -4.5], [-11.252, 1.58, -4.5], [-4.501, 6.213, -4.5], [-6.751, 1.58, -4.5], [0.0, 6.213, -4.5], [-2.25, 1.58, -4.5], [-9.002, 4.744, -2.25], [-11.252, 3.273, -2.25], [-4.501, 4.744, -2.25], [-6.751, 3.273, -2.25], [0.0, 4.744, -2.25], [-2.25, 3.273, -2.25], [-9.002, 6.213, 0.0], [-11.252, 1.58, 0.0], [-4.501, 6.213, 0.0], [-6.751, 1.58, 0.0], [0.0, 6.213, 0.0], [-2.25, 1.58, 0.0], [-9.002, 4.744, 2.25], [-11.252, 3.273, 2.25], [-4.501, 4.744, 2.25], [-6.751, 3.273, 2.25], [0.0, 4.744, 2.25], [-2.25, 3.273, 2.25], [-9.002, 6.213, 4.5], [-11.252, 1.58, 4.5], [-4.501, 6.213, 4.5], [-6.751, 1.58, 4.5], [0.0, 6.213, 4.5], [-2.25, 1.58, 4.5], [-8.987, 4.732, 6.741], [-11.254, 3.288, 6.725], [-4.504, 4.712, 6.729], [-6.754, 3.229, 6.774], [-0.02, 4.73, 6.739], [-2.252, 3.23, 6.773], [-8.987, 6.25, 8.934], [-4.497, 6.206, 8.916], [-13.513, 6.247, 8.933], [-6.732, 1.6, 9.086], [-2.265, 1.598, 9.08], [-11.252, 1.586, 8.96], [-13.483, 4.787, 11.191], [-9.026, 4.79, 11.192], [-4.501, 4.662, 11.158], [-6.835, 3.306, 11.363], [-2.168, 3.296, 11.362], [-11.252, 3.259, 11.205], [-9.257, -0.124, 13.435], [-13.266, -0.106, 13.422], [-4.496, 0.289, 12.867], [-2.17, 1.559, 13.632], [-6.842, 1.542, 13.621], [-11.255, 1.869, 13.588], [-12.788, -1.129, 16.18], [-9.454, 2.015, 16.812], [-6.025, -1.169, 16.863], [-2.587, 2.006, 16.745], [-9.745, -1.136, 16.191], [-13.057, 2.013, 16.82], [-6.423, 2.0, 16.686], [-2.972, -1.172, 16.878], [-2.979, 1.979, 20.078], [-13.082, -1.15, 19.848], [-9.721, 2.018, 19.852], [-6.372, -1.174, 19.888], [-9.407, -1.146, 19.852], [-6.006, 1.984, 20.068], [-2.617, -1.17, 19.909], [-12.767, 2.025, 19.857], [-6.344, 2.01, 23.19], [-2.948, 5.193, 23.593], [-13.104, 2.007, 23.296], [-9.713, 5.165, 22.929], [-12.761, 5.167, 22.924], [-9.359, 2.012, 23.296], [-5.996, 5.192, 23.573], [-2.613, 2.014, 23.214], [-9.71, 1.978, 26.419], [-6.313, 5.206, 26.652], [-2.957, 2.071, 26.636], [-13.108, 5.171, 26.633], [-2.644, 5.213, 26.683], [-12.739, 1.986, 26.423], [-9.351, 5.172, 26.63], [-6.002, 2.071, 26.64]]}, "structure_relaxed_in_r2scan": {"lattice_angstrom": [[0.0, 6.324, 0.0], [-13.502, 0.0, 0.0], [6.781, -0.082, 46.46]], "species": ["Bi", "Bi", "Bi", "Bi", "Bi", "Bi", "Bi", "Bi", "Te", "Te", "Te", "Cd", "Cd", "Cd", "Cd", "Cd", "Cd", "Se", "Se", "Se", "Te", "Te", "Te", "Cd", "Cd", "Cd", "Se", "Cd", "Se", "Cd", "Se", "Cd", "Cd", "Te", "Cd", "Te", "Cd", "Te", "Se", "Cd", "Se", "Cd", "Se", "Cd", "Cd", "Te", "Cd", "Te", "Cd", "Te", "Se", "Cd", "Se", "Cd", "Se", "Cd", "Cd", "Te", "Cd", "Te", "Cd", "Te", "Se", "Cd", "Se", "Cd", "Se", "Cd", "Cd", "Cd", "Cd", "Te", "Te", "Te", "Se", "Se", "Se", "Cd", "Cd", "Cd", "Cd", "Cd", "Cd", "Te", "Te", "Te", "Bi", "Bi", "Bi", "Bi", "Bi", "Bi", "Bi", "Bi", "Bi", "Bi", "Bi", "Bi", "Bi", "Bi", "Bi", "Bi", "Bi", "Bi", "Bi", "Bi", "Bi", "Bi", "Bi", "Bi", "Bi", "Bi", "Bi", "Bi", "Bi", "Bi", "Bi", "Bi"], "cartesian_positions_angstrom": [[-2.615, 2.058, -16.661], [-9.458, 2.056, -16.591], [-6.084, -1.088, -16.811], [-12.814, -1.116, -16.308], [-13.063, 2.048, -16.608], [-2.937, -1.09, -16.808], [-6.404, 2.062, -16.67], [-9.707, -1.11, -16.301], [-11.258, 1.751, -13.467], [-6.824, 1.525, -13.623], [-2.18, 1.525, -13.623], [-9.242, -0.242, -13.523], [-4.502, 0.258, -12.857], [-13.266, -0.252, -13.53], [-11.255, 3.266, -11.176], [-6.84, 3.291, -11.367], [-2.169, 3.294, -11.368], [-4.504, 4.642, -11.141], [-13.494, 4.772, -11.19], [-9.015, 4.771, -11.188], [-11.253, 1.567, -8.942], [-6.735, 1.591, -9.079], [-2.268, 1.592, -9.081], [-8.987, 6.229, -8.95], [-13.518, 6.229, -8.951], [-4.501, 6.196, -8.922], [-8.987, 4.732, -6.73], [-11.254, 3.292, -6.733], [-4.502, 4.713, -6.721], [-6.757, 3.238, -6.783], [-0.018, 4.733, -6.731], [-2.248, 3.238, -6.783], [-9.002, 6.213, -4.5], [-11.252, 1.58, -4.5], [-4.501, 6.213, -4.5], [-6.751, 1.58, -4.5], [0.0, 6.213, -4.5], [-2.25, 1.58, -4.5], [-9.002, 4.744, -2.25], [-11.252, 3.273, -2.25], [-4.501, 4.744, -2.25], [-6.751, 3.273, -2.25], [0.0, 4.744, -2.25], [-2.25, 3.273, -2.25], [-9.002, 6.213, 0.0], [-11.252, 1.58, 0.0], [-4.501, 6.213, 0.0], [-6.751, 1.58, 0.0], [0.0, 6.213, 0.0], [-2.25, 1.58, 0.0], [-9.002, 4.744, 2.25], [-11.252, 3.273, 2.25], [-4.501, 4.744, 2.25], [-6.751, 3.273, 2.25], [0.0, 4.744, 2.25], [-2.25, 3.273, 2.25], [-9.002, 6.213, 4.5], [-11.252, 1.58, 4.5], [-4.501, 6.213, 4.5], [-6.751, 1.58, 4.5], [0.0, 6.213, 4.5], [-2.25, 1.58, 4.5], [-8.986, 4.732, 6.731], [-11.252, 3.29, 6.736], [-4.501, 4.712, 6.721], [-6.756, 3.236, 6.786], [-0.016, 4.732, 6.731], [-2.247, 3.237, 6.785], [-8.984, 6.228, 8.952], [-4.5, 6.195, 8.922], [-13.517, 6.226, 8.952], [-6.733, 1.591, 9.084], [-2.267, 1.59, 9.083], [-11.251, 1.565, 8.945], [-13.49, 4.767, 11.19], [-9.012, 4.77, 11.192], [-4.501, 4.64, 11.143], [-6.837, 3.29, 11.376], [-2.165, 3.29, 11.374], [-11.25, 3.262, 11.182], [-9.241, -0.254, 13.535], [-13.261, -0.253, 13.529], [-4.502, 0.256, 12.858], [-2.178, 1.517, 13.626], [-6.823, 1.522, 13.63], [-11.251, 1.747, 13.473], [-12.802, -1.126, 16.308], [-9.442, 2.04, 16.611], [-6.066, -1.118, 16.82], [-2.606, 2.035, 16.676], [-9.695, -1.124, 16.314], [-13.053, 2.038, 16.604], [-6.386, 2.038, 16.673], [-2.92, -1.119, 16.83], [-2.944, 2.03, 20.16], [-13.085, -1.087, 19.828], [-9.704, 2.077, 19.675], [-6.334, -1.134, 19.911], [-9.407, -1.088, 19.834], [-6.038, 2.025, 20.146], [-2.654, -1.13, 19.926], [-12.791, 2.076, 19.67], [-6.331, 2.042, 23.267], [-2.934, 5.208, 23.519], [-13.082, 2.053, 23.19], [-9.689, 5.214, 22.965], [-12.793, 5.216, 22.96], [-9.398, 2.051, 23.197], [-6.038, 5.203, 23.504], [-2.647, 2.047, 23.288], [-9.686, 2.018, 26.319], [-6.321, 5.203, 26.633], [-2.937, 2.041, 26.802], [-13.073, 5.182, 26.556], [-2.643, 5.208, 26.654], [-12.782, 2.021, 26.314], [-9.394, 5.178, 26.559], [-6.023, 2.037, 26.789]]}}, {"contact_face": "(10-11)", "contact_strains_percent": [3.7, -6.9], "area_angstrom2": 56.9, "formula": "Bi24Cd26Se12Te14", "electron_barrier_eV": 0.06, "hole_barrier_eV": 1.04, "interface_energy_J_per_m2": 0.46, "k_mesh": [4, 4, 1], "largest_force_eV_per_angstrom": 0.064, "relaxation_settled": true, "thickest_mixed_layer_angstrom": 0.0, "contact_atoms": 24, "contact_atoms_over_3.6_angstrom_from_the_semiconductors": 18, "structure_from_the_learned_potential": {"lattice_angstrom": [[4.501, 6.324, 0.0], [-4.501, 6.324, 0.0], [-2.839, 0.007, 45.273]], "species": ["Bi", "Bi", "Bi", "Bi", "Bi", "Bi", "Te", "Te", "Cd", "Cd", "Cd", "Cd", "Se", "Se", "Te", "Te", "Cd", "Cd", "Se", "Cd", "Se", "Cd", "Cd", "Te", "Cd", "Te", "Se", "Cd", "Se", "Cd", "Cd", "Te", "Cd", "Te", "Se", "Cd", "Se", "Cd", "Cd", "Te", "Cd", "Te", "Se", "Cd", "Se", "Cd", "Cd", "Cd", "Te", "Te", "Se", "Se", "Cd", "Cd", "Cd", "Cd", "Te", "Te", "Bi", "Bi", "Bi", "Bi", "Bi", "Bi", "Bi", "Bi", "Bi", "Bi", "Bi", "Bi", "Bi", "Bi", "Bi", "Bi", "Bi", "Bi"], "cartesian_positions_angstrom": [[-0.998, 8.388, -17.575], [-1.902, 4.268, -17.862], [2.95, 6.272, -17.511], [0.899, 2.234, -16.067], [0.44, 5.264, -16.047], [0.287, 10.744, -15.884], [2.347, 8.082, -13.784], [-2.28, 7.92, -13.459], [0.157, 6.424, -13.299], [-0.086, -0.1, -13.267], [-2.216, 3.194, -11.374], [2.18, 3.352, -11.214], [-0.039, 4.816, -11.216], [0.005, 10.989, -11.162], [2.278, 7.92, -9.052], [-2.27, 7.91, -9.026], [0.012, 6.268, -8.93], [0.001, 12.521, -8.937], [-0.002, 11.037, -6.733], [2.239, 3.255, -6.745], [-0.004, 4.74, -6.749], [-2.245, 3.248, -6.756], [0.0, 12.537, -4.5], [-2.25, 7.905, -4.5], [0.0, 6.213, -4.5], [2.25, 7.905, -4.5], [0.0, 11.068, -2.25], [2.25, 3.273, -2.25], [0.0, 4.744, -2.25], [-2.25, 3.273, -2.25], [0.0, 12.537, 0.0], [-2.25, 7.905, 0.0], [0.0, 6.213, 0.0], [2.25, 7.905, 0.0], [0.0, 11.068, 2.25], [2.25, 3.273, 2.25], [0.0, 4.744, 2.25], [-2.25, 3.273, 2.25], [0.0, 12.537, 4.5], [-2.25, 7.905, 4.5], [0.0, 6.213, 4.5], [2.25, 7.905, 4.5], [-0.005, 11.036, 6.73], [2.238, 3.247, 6.76], [-0.005, 4.738, 6.747], [-2.246, 3.253, 6.749], [0.004, 12.518, 8.936], [-0.012, 6.267, 8.927], [2.271, 7.904, 9.026], [-2.279, 7.92, 9.055], [-0.012, 10.988, 11.161], [0.025, 4.813, 11.211], [-2.19, 3.346, 11.216], [2.205, 3.201, 11.377], [0.088, -0.107, 13.272], [-0.17, 6.415, 13.302], [2.271, 7.901, 13.451], [-2.352, 8.084, 13.783], [-0.291, 10.742, 15.871], [-0.46, 5.215, 16.028], [-0.934, 2.19, 16.064], [-2.951, 6.258, 17.493], [1.9, 4.282, 17.848], [0.971, 8.38, 17.578], [2.666, 6.562, 19.792], [-2.225, 4.054, 19.516], [-1.688, 8.213, 20.048], [0.239, 6.192, 21.573], [-0.11, 10.529, 21.394], [0.395, 2.096, 21.864], [1.232, 8.412, 23.406], [-3.117, 6.194, 23.694], [1.751, 4.213, 23.869], [-1.181, 8.211, 25.216], [3.46, 6.554, 25.483], [-0.632, 4.073, 25.753]]}, "structure_relaxed_in_r2scan": {"lattice_angstrom": [[4.501, 6.324, 0.0], [-4.501, 6.324, 0.0], [-2.881, -0.007, 45.252]], "species": ["Bi", "Bi", "Bi", "Bi", "Bi", "Bi", "Te", "Te", "Cd", "Cd", "Cd", "Cd", "Se", "Se", "Te", "Te", "Cd", "Cd", "Se", "Cd", "Se", "Cd", "Cd", "Te", "Cd", "Te", "Se", "Cd", "Se", "Cd", "Cd", "Te", "Cd", "Te", "Se", "Cd", "Se", "Cd", "Cd", "Te", "Cd", "Te", "Se", "Cd", "Se", "Cd", "Cd", "Cd", "Te", "Te", "Se", "Se", "Cd", "Cd", "Cd", "Cd", "Te", "Te", "Bi", "Bi", "Bi", "Bi", "Bi", "Bi", "Bi", "Bi", "Bi", "Bi", "Bi", "Bi", "Bi", "Bi", "Bi", "Bi", "Bi", "Bi"], "cartesian_positions_angstrom": [[-1.138, 8.382, -17.616], [-1.892, 4.176, -17.837], [2.979, 6.302, -17.469], [0.811, 2.257, -16.037], [0.461, 5.296, -16.079], [0.257, 10.726, -15.887], [2.373, 8.092, -13.743], [-2.244, 7.904, -13.466], [0.196, 6.371, -13.328], [-0.048, -0.12, -13.307], [-2.218, 3.211, -11.374], [2.186, 3.34, -11.253], [-0.026, 4.808, -11.185], [0.003, 10.995, -11.147], [2.275, 7.927, -9.034], [-2.268, 7.917, -9.019], [0.01, 6.262, -8.939], [-0.0, 12.521, -8.952], [-0.0, 11.048, -6.72], [2.243, 3.263, -6.763], [-0.001, 4.745, -6.733], [-2.245, 3.26, -6.769], [0.0, 12.537, -4.5], [-2.25, 7.905, -4.5], [0.0, 6.213, -4.5], [2.25, 7.905, -4.5], [0.0, 11.068, -2.25], [2.25, 3.273, -2.25], [0.0, 4.744, -2.25], [-2.25, 3.273, -2.25], [0.0, 12.537, 0.0], [-2.25, 7.905, 0.0], [0.0, 6.213, 0.0], [2.25, 7.905, 0.0], [0.0, 11.068, 2.25], [2.25, 3.273, 2.25], [0.0, 4.744, 2.25], [-2.25, 3.273, 2.25], [0.0, 12.537, 4.5], [-2.25, 7.905, 4.5], [0.0, 6.213, 4.5], [2.25, 7.905, 4.5], [-0.004, 11.047, 6.72], [2.24, 3.26, 6.77], [-0.004, 4.744, 6.732], [-2.248, 3.261, 6.764], [-0.003, 12.519, 8.952], [-0.015, 6.26, 8.938], [2.263, 7.914, 9.02], [-2.279, 7.926, 9.035], [-0.01, 10.993, 11.147], [0.017, 4.803, 11.184], [-2.195, 3.336, 11.254], [2.211, 3.21, 11.375], [0.046, -0.129, 13.314], [-0.211, 6.361, 13.329], [2.235, 7.89, 13.46], [-2.38, 8.09, 13.744], [-0.259, 10.721, 15.887], [-0.469, 5.276, 16.076], [-0.832, 2.239, 16.031], [-2.98, 6.297, 17.468], [1.89, 4.17, 17.836], [1.124, 8.372, 17.621], [2.674, 6.457, 19.753], [-2.17, 4.108, 19.489], [-1.748, 8.233, 20.097], [0.293, 6.198, 21.595], [-0.015, 10.528, 21.408], [0.305, 2.103, 21.873], [1.32, 8.43, 23.384], [-3.171, 6.198, 23.664], [1.638, 4.204, 23.853], [-1.129, 8.233, 25.162], [3.448, 6.459, 25.499], [-0.717, 4.109, 25.76]]}}], "notes_on_the_results": {"notes": ["at electron barriers under 0.14 eV the Fermi level is inside r²SCAN's own conduction band, whose electrons may hold the barrier up"]}, "run_times": ["structure search with the learned potential PET-MAD, 2 runs (76 to 118 atoms): 363 to 457 s each on 16 vCPUs (Intel Xeon).", "r²SCAN relaxation in our DFT code, 2 runs (76 to 118 atoms): 104 to 345 s each on 16 vCPUs (AMD EPYC).", "r²SCAN single point in our DFT code (118 atoms): 1,974 s on 16 vCPUs (Intel Xeon).", "r²SCAN single point in our DFT code (76 atoms): 144 s on 16 vCPUs (AMD EPYC)."]}